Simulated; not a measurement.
{"formula": "BaCu5ZnP2", "space_group": "P4/mmm", "property": "optical response and colour of a metal", "method": {"name": "r²SCAN", "program": "dft", "known_error": "In our tests on 21 metals, its reflectance near 633 nm missed the measured one by 4 percentage points in the median, but by 19 to 28 in copper, TiN and AuAl₂, and in an earlier test by 38 in VN."}, "notes": ["The spectrum is that of independent particles, without local fields or spin–orbit coupling. The free electrons' damping isn't calculated, but taken as 0.1 eV. The transitions between bands are smeared by 0.1 eV, and their lifetimes, which would smooth peaks and dips, are left out.", "A reflectance is a flat surface's at normal incidence, and the colour is that of its mirror reflection in daylight. They and ε are means over polarisations. The film is free-standing and has that mean ε, and the sunlight is AM1.5G. The sphere is far smaller than the wavelength, and a value for a range is a mean over photon energy. The dip is the lowest clear local minimum from 390 to 750 nm, and its place is only rough.", "r²SCAN puts the filled d bands of Cu too high, so any transitions from them begin too low, in a true metal by some tenths of an eV.", "The lowest plasmon is taken as the first energy at which ε₁ rises through zero with an ε₂ under 2, or under 5 if that zero is sharp. The strongest peak of energy loss can lie far higher. Over 8 eV ε₁ often grazes zero, so the plasmon can be many eV wide, and another zero could have counted. Its energy hasn't been tested against measurement."], "structure": {"cell": {"a": 4.025, "c": 8.991}, "sites": [["Ba", "1a", 0, 0, 0], ["Cu", "1d", 0.5, 0.5, 0.5], ["Cu", "4i", 0, 0.5, 0.3284], ["Zn", "1b", 0, 0, 0.5], ["P", "2h", 0.5, 0.5, 0.2077]], "relaxed_in": "r²SCAN", "starting_structure": "a calculated one, made by putting other elements into a structure from the Materials Project or the Crystallography Open Database and relaxing it with the learned potential PET-OMat"}, "values": {"unscreened_plasma_energy_of_free_electrons_eV": 4.5, "least_unscreened_plasma_energy_over_polarisations_eV": 3.49, "polarisation_of_plasmon_and_onset": "across c", "lowest_plasmon_eV": 12.75, "interband_onset_eV": null, "reflectance_percent": {"450 nm": 38, "550 nm": 39, "633 nm": 45, "650 nm": 45}, "permittivity_at_633_nm": {"ε1": 0.6, "ε2": 15}, "dip_in_reflectance": {"wavelength_nm": 510, "reflectance_percent": 35}, "interband_ε2": {"0.5 eV": 6.6, "0.75 eV": 8.1, "1 eV": 17, "1.25 eV": 15, "1.5 eV": 9.5, "2 eV": 14, "3 eV": 9.6, "5 eV": 7.4}, "colour_CIELAB": {"L*": 69, "a*": 6, "b*": 3, "C*": 7}, "sunlight_absorbed_by_an_opaque_piece_percent": 51, "daylight_through_a_10_nm_film_percent": 40, "width_of_hyperbolic_range_eV": 0.0, "absorption_of_a_small_sphere_in_water_um2_per_um3": {"400 to 700 nm": 18, "700 to 1350 nm": 8.9}, "mean_interband_ε2_from_800_to_2500_nm": 12}, "ground_state": {"method": "r²SCAN", "program": "dft", "energy_above_hull_meV_per_atom": 0, "magnetic_order": "none"}, "notes_on_the_results": {"notes": ["The free electrons' plasma energy is 4.50 eV (4.9 across c and 3.5 along c). The plasmon is given for light polarised across c, where the crystal conducts best. That polarisation's ε₁ first rises through zero at 1.67 eV, but with an ε₂ of 9.2 that is too damped to count as a plasmon. The lowest zero that is sharp, or has little loss, is the plasmon at 12.75 eV.", "Up to 8 eV, the mean ε₂ of the transitions between bands has local peaks of 22 at 1.1 eV, 16 at 1.8 eV and 11 at 3.3 eV. For light polarised across c, the ε₂ of the transitions between bands is already over 1 at 0.3 eV, the lowest energy that is looked at, so no onset is given. A clear window, in which it stays under 1 just above the plasmon, is looked for only where the plasmon lies under 5 eV.", "At 633 nm, by axis, ε is 0.91 + 8.6i across c and −0.02 + 28i along c. Depending on the polarisation, it reflects 38% across c and 59% along c, a contrast of 21 points.", "The absorption of a small sphere of it in water has no strong, clear peak between 0.5 and 5 eV, but rises to 59 μm² per μm³ by 5 eV. The sphere's plasmon needs ε₁ near −3.5 and a small ε₂.", "From 4.00 eV to 5.15 eV, ε₁ is negative for one polarisation and positive for another, and that is the widest of several such stretches. But to count as hyperbolic it has to be larger in size than ε₂ in both, and no such range is 0.05 eV wide. Within that stretch it comes nearest at 4.16 eV, where ε is −1.2 + 9.0i across c and 1.9 + 7.1i along c."]}, "run_times": {"this_property": ["r²SCAN single point with independent-particle optics (9 atoms, 384 k-points, 192-point k-mesh for the optics, 115 bands, k·p interpolation between the k-points): 77 s on 4 vCPUs (AMD EPYC)."]}}